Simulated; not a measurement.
{"formula": "Ca2Ni2Zn3", "space_group": "C2/m", "property": "phonon-limited electrical resistivity", "method": {"name": "Harmonic phonons and their coupling to the electrons by linear response in r²SCAN, without spin–orbit coupling, and then the Boltzmann equation, whose result our own script scales to the converged plasma energy", "program": "dft", "known_error": "In our tests it gave 0.35 to 1.6 times the measured resistivities of 37 compounds, and typically 0.85 times."}, "notes": ["The mesh of phonons stands for a supercell 12 Å wide. The electrons' smearing of 0.4 eV, with which the phonons were calculated, can hide a weak charge-density wave. For the sums over the Fermi surface, the phonons and their coupling were interpolated onto a much denser mesh.", "The resistivity that is given without an axis is the inverse of the conductivity's mean over directions, the mean free path is a mean too, and the plasma energy a root mean square.", "In our tests on 20 superconductors, λ in r²SCAN was typically 1.5 times the value inferred from experiment."], "values": {"resistivity_300K_microohm_cm": 18, "principal_resistivity_300K_microohm_cm": [14, 15, 35], "directions_of_principal_resistivity": ["along b", "at 45° to c", "at 17° to a"], "resistivity_rise_300K_percent_per_K": 0.35, "resistivity_77K_microohm_cm": 3.1, "resistivity_of_8nm_wire_along_best_of_three_axes_300K_microohm_cm": 24, "current_weighted_mean_free_path_300K_nm": 7.9, "drude_lifetime_300K_fs": 13, "electronic_thermal_conductivity_by_wiedemann_franz_300K_W_per_m_K": 41, "plasma_energy_eV": 4.6, "principal_plasma_energy_eV": [3.2, 5.0, 5.2], "directions_of_principal_plasma_energy": ["at 19° to a", "at 47° to c", "along b"], "root_mean_square_fermi_speed_1e6_m_per_s": 0.52, "states_of_both_spins_at_fermi_level_per_eV_per_atom": 0.52, "electron_phonon_coupling_lambda": 0.33, "transport_electron_phonon_coupling": 0.33, "phonon_energy_below_which_half_of_the_transport_coupling_lies_meV": 14, "phonon_energy_below_which_half_of_the_resistivity_at_77K_lies_meV": 13}, "structure": {"cell": {"a": 10.207, "b": 3.984, "c": 7.003, "beta": 117.89}, "sites": [["Ca", "4i", 0.3625, 0, 0.2319], ["Ni", "4i", 0.3758, 0, 0.8043], ["Zn", "2a", 0, 0, 0], ["Zn", "4i", 0.156, 0, 0.4315]], "relaxed_in": "r²SCAN", "starting_structure": "a calculated one from the Open Quantum Materials Database"}, "ground_state": {"method": "r²SCAN", "program": "dft", "energy_above_hull_meV_per_atom": 0, "magnetic_order": "none"}, "notes_on_the_results": {"notes": ["In μΩ cm, the resistivity is 1207 times the transport coupling, λ_tr, over the square of the plasma energy in eV, times 0.97 for how fully 300 K excites the phonons, and times 0.96 for the rest: the current favours the states that scatter least, and the bands change within kT of the Fermi level. The rise with temperature and the value at 77 K are by Ziman's formula, which at 77 K lay 10 to 80% above the full Boltzmann equation in our tests.", "The wire is a square one along b, the best of three directions at right angles, whose walls scatter every electron diffusely. Wires in other directions may differ: in our two tests on cubic metals, they gave up to 7% more in NiAl, and about twice as much in ReO₃.", "The mean free path isn't scaled to the converged plasma energy, and its convergence with the mesh for the Fermi surface wasn't checked. With an eighth of the points on the mesh for the Fermi surface, the resistivity comes out within 1%, and the wire's differs by under 1%. The full mesh's density of states is within 3% of the converged one. The phonons' own mesh wasn't refined. At q = (0, 0, 0.5), q = (0.5, 0.5, 0), q = (0.5, 0.5, 0.5), q = (0.5, 0.5, −0.5) and q = (1, 0, 0) in the reciprocal axes of the cell that is given, where a distortion would double the primitive cell, the phonons are merely interpolated, so an instability there could be missed."]}, "run_times": {"this_property": ["r²SCAN single point (7 atoms, 72 k-points): 8 s on 4 vCPUs (Intel Xeon).", "r²SCAN single point (7 atoms, 756 k-points): 12 s on 16 vCPUs (Intel Xeon).", "r²SCAN relaxation (7 atoms, 288 k-points, 3 steps): 10 s on 16 vCPUs (Intel Xeon).", "r²SCAN DFPT electron–phonon coupling with its ground state, Boltzmann resistivity and Eliashberg equations (7 atoms, 324 k-points, 12-point q-mesh, 6,144-point fine k- and q-mesh): 45 min on 60 vCPUs (Intel Xeon).", "Together these used 45 vCPU-hours."]}}